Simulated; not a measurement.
{"formula": "ZrTi2Pd4As4", "space_group": "Pm", "property": "relaxed structure and formation energy", "method": {"name": "r²SCAN", "program": "dft", "known_error": "On compounds other than oxides and halides in our tests, it missed measured formation enthalpies by 0.06 eV per atom and volumes by 1.6% on average. Its competing phases and elements may have used any of our builds. Put on one zero, their energies agreed within 0.13 meV per atom in nine of ten, but about one magnetic run in fifty ended in another state."}, "notes": ["A learned potential took the relaxation's first steps, and DFT finished it. No distortion of lower symmetry was looked for, except any that an order of spins or orbitals brings, so the crystal may be unstable against one.", "The hull is built from a list of measured and predicted phases of these elements, in the same method. Most of those were relaxed by a learned potential and then loosely by DFT, which in a few left the potential's cell as it was.", "In our tests the cohesive energies of 22 transition metals missed by 0.4 eV per atom on average, and a compound carries its elements' errors in proportion.", "The states at the Fermi level are averaged over about 0.1 eV.", "A label such as Ti1 counts that element's sites, in the structure's order.", "Our list of phases has no other structure of this formula, so none was compared."], "structure": {"cell": {"a": 6.478, "b": 3.836, "c": 7.612, "beta": 91.13}, "sites": [["Zr", "1a", 0, 0, 0], ["Ti", "1a", 0.4991, 0, 0.1327], ["Ti", "1b", 0.9165, 0.5, 0.6228], ["Pd", "1a", 0.0909, 0, 0.3746], ["Pd", "1a", 0.6004, 0, 0.7427], ["Pd", "1b", 0.311, 0.5, 0.8737], ["Pd", "1b", 0.8177, 0.5, 0.253], ["As", "1a", 0.1937, 0, 0.684], ["As", "1a", 0.6808, 0, 0.432], ["As", "1b", 0.2402, 0.5, 0.1993], ["As", "1b", 0.7064, 0.5, 0.9357]], "relaxed_in": "r²SCAN", "before_relaxation": {"source": "a calculated one from the Open Quantum Materials Database", "space_group": "Pm", "cell": {"a": 6.475, "b": 3.861, "c": 7.652, "beta": 91.03}, "sites": [["Zr", "1a", 0, 0, 0], ["Ti", "1a", 0.4982, 0, 0.1303], ["Ti", "1b", 0.9175, 0.5, 0.6252], ["Pd", "1a", 0.0921, 0, 0.3749], ["Pd", "1a", 0.6026, 0, 0.7434], ["Pd", "1b", 0.3105, 0.5, 0.8721], ["Pd", "1b", 0.8152, 0.5, 0.2561], ["As", "1a", 0.1956, 0, 0.6832], ["As", "1a", 0.6771, 0, 0.4318], ["As", "1b", 0.2394, 0.5, 0.199], ["As", "1b", 0.7059, 0.5, 0.9375]]}}, "values": {"formation_energy_eV_per_atom": -0.798, "energy_above_hull_meV_per_atom": 12, "cohesive_energy_eV_per_atom": 4.7, "band_gap_eV": 0.0, "states_at_fermi_level_per_eV_per_atom": 0.15, "unenhanced_sommerfeld_coefficient_mJ_per_K2_per_mol_of_atoms": 0.36, "density_g_per_cm3": 8.01, "volume_Å3_per_atom": 17.2, "magnetic_order": "none", "dimensions_of_bonding": 3, "is_polar": true, "nearest_neighbours_Å": {"Pd–As": 2.43, "Ti–As": 2.54, "Zr–As": 2.73}, "neighbours": {"Zr": "5 As (1 at 2.73, 2 at 2.74 and 2 at 2.88 Å), 6 Pd at 2.90 to 3.22 Å and 4 Ti (1 at 3.37, 1 at 3.42 and 2 at 3.49 Å)", "Ti1": "5 As (1 at 2.54, 2 at 2.60 and 2 at 2.79 Å), 6 Pd at 2.95 to 3.25 Å and 2 Zr at 3.37 and 3.42 Å", "Ti2": "5 As (2 at 2.66, 1 at 2.77 and 2 at 2.83 Å), 6 Pd at 2.87 to 3.16 Å and 2 Zr at 3.49 Å", "Pd1": "4 As (1 at 2.43, 2 at 2.54 and 1 at 2.70 Å), 2 Pd at 2.76 Å, 1 Zr at 2.90 Å and 3 Ti (2 at 2.93 and 1 at 3.25 Å) [PdAs₄ tetrahedron, uneven bonds, angles 95 to 118°]", "Pd2": "4 As (1 at 2.43, 2 at 2.50 and 1 at 2.66 Å), 2 Pd at 2.87 Å, 3 Ti (2 at 2.96 and 1 at 3.05 Å) and 1 Zr at 3.22 Å [PdAs₄ tetrahedron, angles 94 to 121°]", "Pd3": "4 As (2 at 2.51, 1 at 2.53 and 1 at 2.60 Å), 2 Pd at 2.87 Å, 2 Zr at 2.96 Å and 3 Ti (2 at 2.99 and 1 at 3.16 Å) [PdAs₄ tetrahedron, angles 91 to 120°]", "Pd4": "4 As (1 at 2.51, 2 at 2.52 and 1 at 2.78 Å), 2 Pd at 2.76 Å, 3 Ti (1 at 2.87 and 2 at 2.95 Å) and 2 Zr at 2.98 Å [PdAs₄ tetrahedron, uneven bonds, angles 97 to 116°]", "As1": "4 Pd (1 at 2.43, 2 at 2.51 and 1 at 2.66 Å), 2 Ti at 2.66 Å and 1 Zr at 2.73 Å", "As2": "4 Pd (1 at 2.43, 2 at 2.52 and 1 at 2.70 Å) and 3 Ti (1 at 2.54 and 2 at 2.83 Å)", "As3": "4 Pd (1 at 2.53, 2 at 2.54 and 1 at 2.78 Å), 2 Ti at 2.60 Å and 2 Zr at 2.88 Å", "As4": "4 Pd (2 at 2.50, 1 at 2.51 and 1 at 2.60 Å), 2 Zr at 2.74 Å and 3 Ti (1 at 2.77 and 2 at 2.79 Å)"}, "shortest_distances_of_other_pairs_Å": {"Zr–Zr": 3.84, "Ti–Ti": 3.84}, "lowest_mixture_of_other_formulas": [{"formula": "TiAs", "space_group": "P6_3/mmc", "share_of_atoms": 0.364, "formation_energy_eV_per_atom": -1.06, "structure_is_from": "the Materials Project"}, {"formula": "Zr3Pd4As4", "space_group": "Pm", "share_of_atoms": 0.259, "formation_energy_eV_per_atom": -0.934, "structure_is_from": "OQMD"}, {"formula": "Pd5As2", "space_group": "P6_3", "share_of_atoms": 0.236, "formation_energy_eV_per_atom": -0.376, "structure_is_by_analogy": true}, {"formula": "ZrPd5As", "space_group": "P4/mmm", "share_of_atoms": 0.141, "formation_energy_eV_per_atom": -0.662, "structure_is_from": "Alexandria"}], "energy_above_that_mixture_meV_per_atom": 12}, "notes_on_the_results": {"notes": ["Through its 5 As, Zr shares edges with 2 Zr, 4 Ti and 6 Pd, and corners with 4 Ti and 8 Pd. Through its 5 As, Ti1 shares edges with 2 Zr, 2 Ti and 6 Pd, and corners with 4 Zr, 4 Ti (Ti–As–Ti 134 to 135°) and 8 Pd. Through its 5 As, Ti2 shares edges with 2 Zr, 2 Ti and 6 Pd, and corners with 4 Ti (Ti–As–Ti 134 to 135°) and 8 Pd. Through its 4 As, each Pd shares edges with 1 to 2 Zr, 3 Ti and 2 Pd, and corners with 0 to 3 Zr, 3 to 5 Ti and 8 Pd (Pd–As–Pd 98 to 129°).", "The formation energy is relative to ω-Zr (lower in r²SCAN than its usual form), ω-Ti (lower in r²SCAN than its usual form), fcc Pd (ferromagnetic in r²SCAN, unlike the real metal; the moments lower that metal by about 10 meV per Pd atom) and black As (not its usual form).", "No lower state came from starting with parallel or opposed spins.", "It has no gap, as the valence and conduction bands overlap, by at least 0.26 eV."]}, "run_times": {"relaxation_and_ground_state": ["The learned potential PET-MAD, first guess at the structure, which DFT may not use (11 atoms): 11 s on 4 vCPUs (AMD EPYC).", "r²SCAN single point, 4 runs (11 atoms): from 17 s (192 k-points, light settings) to 23 s (54 k-points, spin-polarised) on 4 vCPUs (AMD EPYC), summing to 76 s.", "r²SCAN single point, 8 runs: from 13 s (11 atoms, 168 k-points, spin-polarised, light settings) to 36 s (22 atoms, 84 k-points, spin-polarised, light settings) on 16 vCPUs (AMD EPYC), summing to 3.2 min.", "r²SCAN relaxation (11 atoms, 210 k-points, 5 steps): 23 s on 16 vCPUs (AMD EPYC).", "r²SCAN single point with band energies, 3 runs (11 atoms, 240 k-points): from 13 s (bands at 30 k-points) to 57 s (bands at 1,109 k-points) on 16 vCPUs (AMD EPYC), summing to 1.7 min.", "Together these used 90 vCPU-minutes."]}}